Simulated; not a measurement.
{"formula": "Fr2AmF6", "space_group": "P-3m1", "property": "Bader charges", "method": {"name": "r²SCAN, with Bader's analysis of the density", "program": "our DFT code", "known_error": "In our tests on over 100 crystals, our DFT code's and VASP's mean charges of an element differed by 0.01 e in the median, and by about 0.3 e at most, in perchlorates, where our DFT code's match a calculation with all the electrons."}, "notes": ["A Bader charge is not an oxidation state: in a salt it's usually smaller, and in an alloy it also counts how the atoms share the space.", "Our own script averages the atoms' charges, and gives any maximum of the density on a bond between two like atoms of a non-metal or metalloid to those atoms.", "The values leave out spin–orbit coupling.", "The remaining notes are on the crystal's structure and ground state.", "Nearly all the compounds of Am and Fr from which the hull is built are copies of like elements' compounds, so a missing competing phase is likelier than usual.", "A partly filled 5f shell has several states in r²SCAN, and a calculation can end in one that is up to 0.1 eV per atom above the lowest, with another gap and another ranking of the magnetic orders. In our tests against measurement, r²SCAN bound trivalent americium too weakly, by about 0.8 eV for each Am atom, and tetravalent by 0.4. So it can make americium divalent where it really isn't.", "The ground state's moments on americium are the spins alone, without the orbital moments that spin–orbit coupling brings. In trivalent americium, the usual kind, the orbital moment cancels the spin, so americium may really have no moment.", "r²SCAN puts the filled 5f levels of americium too high and the empty ones too low, so the real gap may be much wider than r²SCAN's, as it was by 1.5 to 2 eV in our tests of three dioxides.", "r²SCAN can choose the wrong magnetic order, or give one to a crystal that really has none."], "caution": "The crystal's structure or ground state is in some doubt; see the notes after the results.", "structure": {"cell": {"a": 6.727, "c": 4.988}, "sites": [["Fr", "2d", "1/3", "2/3", 0.2959], ["Am", "1a", 0, 0, 0], ["F", "6i", 0.1573, 0.8427, 0.7743]], "relaxed_in": "r²SCAN", "starting_structure": "a guess, made by putting other elements into another crystal's structure, with its cell estimated from like compounds, by learned potentials and a fit to DFT's volumes"}, "values": {"mean_charges_e": {"Fr": 0.95, "Am": 2.61, "F": -0.75}, "mean_basin_volumes_Å3": {"Fr": 38.7, "Am": 16.0, "F": 17.0}}, "ground_state": {"method": "r²SCAN", "program": "our DFT code", "energy_above_hull_meV_per_atom": 0, "magnetic_order": "ferromagnetic", "kind_of_order_is_decided_in_this_method": false}, "notes_on_the_results": {"notes": ["The remaining notes are on the crystal's structure and ground state.", "The magnetic order is undecided, since the lowest states are too close to rank with confidence.", "A distortion to a lower symmetry strains the crystal by up to 1.2% and shifts atoms by up to 0.07 Å, which is averaged out in the structure that is given."]}, "run_times": {"this_property": ["Our DFT code, r²SCAN single point with Bader charges (9 atoms, 192 k-points, spin-polarised): 28 s on 16 vCPUs (Intel Xeon)."]}}